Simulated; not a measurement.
{"formula": "Zr4SbN2S", "space_group": "P-6m2", "property": "Mössbauer parameters", "of": {"nucleus": "121Sb"}, "method": {"name": "r²SCAN", "program": "dft", "known_error": "In our tests its isomer shifts missed 16 measured ones by 0.5 mm/s on average, and its quadrupole couplings missed 83 measured ones of various elements, three of them Sb's, by 10% in the median."}, "notes": ["The parameters are for atoms at rest. Velocities are for the γ ray of 37.13 keV. The coupling is eQVzz, for the ground level's tabulated quadrupole moment Q of −543 mb (Stone, IAEA, INDC(NDS)-0833, 2021).", "The isomer shift is against InSb, from the density at the nucleus by a straight line that is fitted to the measured shifts of 16 sites. In our tests that line put InSb itself at +0.47 mm/s, and not at zero. How well it ranks similar crystals hasn't been tested.", "Spin–orbit coupling is left out, which can move the gradients at and beside Sb. In our tests it moved some heavy elements' by next to nothing, and Bi's in Bi₂Se₃ by over half."], "values": {"sites": {"Sb": {"isomer_shift_mm_per_s": 0.88, "quadrupole_coupling_mm_per_s": 5.39, "Vzz_1e21_V_per_m2": -12.3, "asymmetry": 0, "Vzz_axis": "along c"}}}, "structure": {"cell": {"a": 3.447, "c": 12.599}, "sites": [["Zr", "2g", 0, 0, 0.3565], ["Zr", "2h", "1/3", "2/3", 0.1735], ["Sb", "1a", 0, 0, 0], ["N", "2i", "2/3", "1/3", 0.2656], ["S", "1d", "1/3", "2/3", 0.5]], "relaxed_in": "r²SCAN", "starting_structure": "a calculated one from the Open Quantum Materials Database"}, "ground_state": {"method": "r²SCAN", "program": "dft", "energy_above_hull_meV_per_atom": 110, "magnetic_order": "none"}, "notes_on_the_results": {"notes": ["By Löwdin's projections, Sb's valence shell holds 1.54 s and 3.65 p electrons, of which the p orbital along the axis of Vzz holds 1.32 electrons, and the two across it 1.17 each on average. These counts move charge from anions to cations, so they compare only between sites with like neighbours, and to about 0.03 electron. In our tests an imbalance of under 0.2 electron followed the gradient poorly. In a few test crystals an s electron was worth about −19 mm/s of shift, and a p electron +1."]}, "run_times": {"this_property": ["r²SCAN single point with electric field gradients (8 atoms, 4,032 k-points): 13 s on 16 vCPUs (AMD EPYC).", "r²SCAN single point with electric field gradients (8 atoms, 1,620 k-points): 41 s on 4 vCPUs (Intel Xeon).", "r²SCAN single point (8 atoms, 784 k-points): 15 s on 4 vCPUs (AMD EPYC).", "Together these used 7.2 vCPU-minutes."]}}